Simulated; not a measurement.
{"formula": "Rb6HgBr8", "space_group": "R-3", "property": "orbital make-up of the electronic states", "method": {"name": "r²SCAN+rVV10, with Löwdin's projections of the states", "program": "our DFT code", "known_error": "In our tests on 61 crystals, our DFT code and VASP agreed within 0.05 eV on a centre and 1 point on a share nine times in ten, but another choice of orbitals often changes a share by 10 to 60% of itself, and typically moves a centre by 0.1 eV, or by 0.3 for an early metal's d and 0.7 for a metal's p."}, "notes": ["Our DFT code projects the states on free atoms' orbitals, made orthogonal by Löwdin's method, and our own script averages over energy, so counts and shares are approximate.", "A shell's centre is the mean energy of the middle 80% of its filled states, over all its element's atoms, and its marks are the means around their 10% and 90% points. Its count includes its share of the bonds, so a formally empty shell has one too.", "Energies are from the valence-band top, and states are counted down to −17 eV. A shell may have gaps between its marks, so its centre is a mean and needn't be a level. Weight in a distant band can pull a mark far out, and the centre too.", "The shares of the highest filled and the lowest empty state are means over any states that are degenerate with them. Those within 0.3 eV can differ, since a flatter band nearby can outweigh that state.", "These states are calculated without spin–orbit coupling, which would split Br 4p, Hg 5d and Rb 4p.", "The remaining notes are on the crystal's structure and ground state.", "The gap of a halide in r²SCAN+rVV10 is typically 25 to 35% too narrow, by our tests."], "caution": "Some of these results are doubtful; see the notes after them.", "values": {"filled_shells": {"Rb 4p": {"electrons_per_atom": 6.0, "centre_eV": -9.07, "lower_mark_eV": -9.3, "upper_mark_eV": -9.0}, "Hg 5d": {"electrons_per_atom": 10.0, "centre_eV": -5.13, "lower_mark_eV": -5.3, "upper_mark_eV": -4.3}, "Br 4p": {"electrons_per_atom": 5.7, "centre_eV": -0.72, "lower_mark_eV": -1.9, "upper_mark_eV": -0.1}}, "shares_within_0.3_eV_of_the_valence_band_top_percent": {"Br 4p": 96, "Hg 5d": 2, "the rest": 2}, "shares_within_0.3_eV_of_the_conduction_band_bottom_percent": {"Br 4p": 38, "the rest": 62}, "shares_of_the_highest_filled_state_percent": {"Br 4p": 93, "Hg 5d": 5, "the rest": 1}, "shares_of_the_lowest_empty_state_percent": {"Br 4p": 31, "the rest": 69}}, "structure": {"cell": {"a": 9.861, "c": 19.678}, "sites": [["Rb", "18f", 0.0181, 0.4044, 0.9201], ["Hg", "3a", 0, 0, 0], ["Br", "6c", 0, 0, 0.3449], ["Br", "18f", 0.0088, 0.242, 0.083]], "relaxed_in": "r²SCAN+rVV10", "starting_structure": "a calculated one from the Alexandria database"}, "ground_state": {"method": "r²SCAN+rVV10", "program": "our DFT code", "energy_above_hull_meV_per_atom": 34, "magnetic_order": "none"}, "notes_on_the_results": {"notes": ["The highest energy at which Rb 4p holds most of the states is −8.89 eV, and the next band begins 3.60 eV above that.", "The rest of the states lies in shells that aren't named, such as most elements' outer s, or in no orbital, as between the atoms. At the conduction-band bottom it is so large that the named shells are a poor description. Most metals' empty p shells aren't projected on, so their neighbours' counts and shares take in part of that weight."]}, "run_times": {"this_property": ["Our DFT code, r²SCAN+rVV10 single point with density of states (15 atoms, 4×4×4 k-mesh, 7×7×7 k-mesh for the density of states): 35 s on 16 vCPUs (Intel Xeon)."]}}